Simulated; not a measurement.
{"formula": "CaAl2O4", "space_group": "P6_3", "property": "lattice thermal conductivity", "of": {"temperature_K": 300}, "method": {"name": "the phonons' Boltzmann equation with three-phonon, four-phonon and isotope scattering, and wave-like tunnelling between branches, on forces from r²SCAN", "program": "The DFT code, phono3py 4.13 and FourPhonon 1.3, with our own scripts for the force constants", "known_error": "In our test of r²SCAN near 300 K on 44 crystals that are bonded in three dimensions, it lay typically 13% above single crystals' measured values and 50% above polycrystals', and one in ten was off by a factor of 2."}, "notes": ["The crystal is taken as perfectly ordered, and any mixing of its elements on one kind of site, as in a solid solution, would usually lower the conductivity, and greatly if their masses differ widely.", "The conductivity is a mean over directions, for the perfect lattice as it is at 0 K, whether or not that survives to this temperature.", "The force constants were fitted to the forces in 48 randomly displaced supercells, with Born charges found by perturbation theory with r²SCAN.", "The strongest bonds set the cubic forces' share, which says little of a loosely held atom.", "The carriers' medians are weighted by the heat that each mode carries, and that of the free path needn't be the product of the other two. These medians follow whichever modes still carry the heat, so more scattering can raise them.", "Branches are counted from the lowest at each wavevector.", "The phonons' mesh has 125 wavevectors, and a listed mode's share of the heat is that of all its equivalent wavevectors together. The modes nearest Γ also stand for the longer waves that the mesh misses, so their shares, and those of the lowest frequencies, depend on the mesh.", "Tunnelling between branches is in the conductivity, and is left out of the shares of the heat and of the medians.", "The grains' walls are taken to scatter every phonon.", "An element's sites are numbered in the order in which the structure lists them.", "Wavevectors q are in the reciprocal axes of the conventional cell.", "The remaining notes are on the crystal's structure and ground state.", "A real form can lie above another if it is made at high pressure or temperature. DFT can also misrank two forms, as r²SCAN puts rutile above anatase, and hcp Co above bcc.", "The gap in r²SCAN is typically 20 to 30% too narrow, by our tests."], "caution": "The crystal's structure or ground state is in some doubt; see the notes after the results.", "values": {"conductivity_W_per_m_K": 2.5, "conductivity_by_axis_W_per_m_K": {"a": 2.5, "b": 2.5, "c": 2.6}, "isotopically_pure_conductivity_W_per_m_K": 2.5, "conductivity_in_100_nm_grains_W_per_m_K": 2.2, "frequency_below_which_heat_is_carried_in_100_nm_grains_cm-1": {"50%": 79, "90%": 328}, "percent_of_heat_by_the_lowest_three_branches_in_100_nm_grains": 37, "lattice_thermal_diffusivity_mm2_per_s": 1.1, "isochoric_heat_capacity_MJ_per_m3_K": 2.23, "heat_carriers": {"median_free_path_nm": 19, "median_speed_km_per_s": 3.1, "median_lifetime_ps": 4.4, "percent_of_heat_capacity_that_carries_half_the_heat": 0.46}, "frequency_below_which_heat_is_carried_cm-1": {"50%": 71, "90%": 280}, "percent_of_heat_by_frequency_cm-1": {"0 to 50": 30, "50 to 100": 42, "100 to 150": 10, "150 to 200": 4, "200 to 250": 3, "250 to 300": 2, "300 to 350": 2, "350 to 400": 1, "400 to 450": 1, "over 450": 5}, "percent_of_heat_by_branch": {"1": 12, "2": 24, "3": 5, "4": 9, "5": 19, "6": 2, "7 to 126": 28}, "modes_that_carry_the_most_heat": [{"branch": 5, "at": "q = (1/5, 0, 1/5)", "equivalent_wavevectors": 12, "frequency_cm-1": 80, "speed_km_per_s": 5.7, "lifetime_ps": 5.5, "percent_of_heat": 11.9}, {"branch": 2, "at": "q = (1/5, 0, 0)", "equivalent_wavevectors": 6, "frequency_cm-1": 35, "speed_km_per_s": 4.0, "lifetime_ps": 16, "percent_of_heat": 10.2}, {"branch": 2, "at": "q = (1/5, 0, 1/5)", "equivalent_wavevectors": 12, "frequency_cm-1": 46, "speed_km_per_s": 3.1, "lifetime_ps": 9.0, "percent_of_heat": 5.9}, {"branch": 5, "at": "q = (1/5, 0, 0)", "equivalent_wavevectors": 6, "frequency_cm-1": 68, "speed_km_per_s": 5.6, "lifetime_ps": 4.7, "percent_of_heat": 5.8}, {"branch": 4, "at": "q = (0, 0, 1/5)", "equivalent_wavevectors": 2, "frequency_cm-1": 51, "speed_km_per_s": 6.0, "lifetime_ps": 11, "percent_of_heat": 5.2}, {"branch": 1, "at": "q = (1/5, 0, 0)", "equivalent_wavevectors": 6, "frequency_cm-1": 34, "speed_km_per_s": 3.4, "lifetime_ps": 11, "percent_of_heat": 5.1}, {"branch": 2, "at": "q = (0, 0, 1/5)", "equivalent_wavevectors": 2, "frequency_cm-1": 33, "speed_km_per_s": 4.0, "lifetime_ps": 20, "percent_of_heat": 4.3}, {"branch": 1, "at": "q = (1/5, 0, 1/5)", "equivalent_wavevectors": 12, "frequency_cm-1": 45, "speed_km_per_s": 3.2, "lifetime_ps": 4.2, "percent_of_heat": 2.9}], "heat_capacity_weighted_anharmonic_linewidth_percent_of_frequency": 2.3, "cubic_forces_at_classical_thermal_displacements_percent_of_harmonic": 14, "four_phonon_percent_of_heat_carrying_phonons_scattering": 13, "tunnelling_percent_of_conductivity": 33}, "structure": {"cell": {"a": 8.745, "c": 8.094}, "sites": [["Ca", "2a", 0, 0, 0], ["Ca", "2b", "1/3", "2/3", 0.0031], ["Ca", "2b", "1/3", "2/3", 0.5708], ["Al", "6c", 0.0207, 0.3392, 0.705], ["Al", "6c", 0.0278, 0.3419, 0.3118], ["O", "6c", 0.0984, 0.553, 0.787], ["O", "6c", 0.111, 0.2244, 0.8033], ["O", "6c", 0.1216, 0.3837, 0.5092], ["O", "6c", 0.2081, 0.7909, 0.1768]], "relaxed_in": "r²SCAN", "starting_structure": "a calculated one from the Materials Project"}, "ground_state": {"method": "r²SCAN", "program": "dft", "energy_above_hull_meV_per_atom": 20, "magnetic_order": "none"}, "notes_on_the_results": {"notes": ["The conductivity would be 12% higher without four-phonon scattering, and unchanged in the relaxation-time approximation.", "Our own correction for the longest sound waves, which phono3py's mesh samples poorly, gives 14% of the conductivity.", "Tunnelling isn't calculated again for the mean values without four-phonon scattering, with one isotope of each element and in grains, but is held at 0.82 W/(m K).", "By the fitted force constants, the lowest optical mode at Γ is 56 cm⁻¹, moving the atoms mostly perpendicular to c, with 49% of its kinetic energy on O (16% on O2 and 15% on O4), 34% on Ca (27% on Ca1) and 16% on Al (10% on Al1); and the lowest mode of the waves that double the cell, at A, is 47 cm⁻¹, moving the atoms mostly perpendicular to c, with 46% of its kinetic energy on O (19% on O2 and 11% on O4), 29% on Ca (19% on Ca1) and 25% on Al (13% on Al2 and 12% on Al1).", "A separate calculation of its harmonic spectrum, by frozen waves, found no imaginary mode at its own wavevectors.", "The remaining notes are on the crystal's structure and ground state.", "The crystal lies 20 meV per atom above another structure of this formula, one from the Materials Project in space group P2_1/m."]}, "run_times": {"this_property": ["Drawing of randomly displaced supercells: 4 s on 4 vCPUs (Intel Xeon).", "r²SCAN single point, 52 runs: from 8 s (126 atoms, 2 k-points) to 38 s (210 atoms, 4 k-points) on 16 vCPUs (AMD EPYC), summing to 14 min.", "r²SCAN DFPT permittivity and Born charges with their ground state (42 atoms, 3×3×3 k-mesh, further k-points of its own for the field's response): 39 s on 16 vCPUs (AMD EPYC).", "phono3py and FourPhonon, phonon Boltzmann transport with three-phonon scattering and randomly sampled four-phonon processes, after a fit of force constants to given forces (42 atoms, 125 three-phonon q-points): 7.5 min on 16 vCPUs (AMD EPYC).", "Together these used 5.9 vCPU-hours."]}}